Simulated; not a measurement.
{"formula": "SrTaO3", "space_group": "Imma", "property": "band gap", "method": {"name": "HSE06, without phonons or spin–orbit coupling, but for the values that name the coupling", "program": "dft", "known_error": "In our tests HSE06 closed several narrow gaps, of up to 0.3 eV, and an optical one of 0.75 eV. A zero can also be false where the real crystal has a lower symmetry."}, "notes": ["The calculation keeps the crystal's symmetry, so it could miss a gap that needs orbitals or charges to order, or atoms to pair."], "structure": {"cell": {"a": 5.693, "b": 8.045, "c": 5.708}, "sites": [["Sr", "4e", 0, 0.25, 0.4993], ["Ta", "4a", 0, 0, 0], ["O", "4e", 0, 0.25, 0.9712], ["O", "8g", 0.25, 0.0147, 0.25]], "relaxed_in": "r²SCAN", "starting_structure": "a calculated one from the Open Quantum Materials Database"}, "values": {"band_gap_eV": 0.0, "band_gap_with_spin_orbit_eV": 0.0}, "ground_state": {"method": "r²SCAN", "program": "dft", "energy_above_hull_meV_per_atom": 73, "band_gap_eV": 0.0, "band_gap_with_spin_orbit_eV": 0.0, "magnetic_order": "none"}, "notes_on_the_results": {"notes": ["When HSE06 is made self-consistent with spin–orbit coupling, there is still no gap."]}, "run_times": {"this_property": ["HSE06 single point with band energies (10 atoms, 5×5×5 k-mesh, bands at 7 k-points): 20 s on 16 vCPUs (AMD EPYC).", "HSE06 single point (10 atoms, 5×5×5 k-mesh): 20 s on 16 vCPUs (AMD EPYC).", "r²SCAN+SOC single point with band energies (10 atoms, 192 k-points, with a search for the band edges over many further k-points): 15 s on 16 vCPUs (AMD EPYC).", "HSE06+SOC single point with band energies (10 atoms, 5×5×5 k-mesh, bands at 1 k-point): 2.4 min on 16 vCPUs (AMD EPYC).", "Together these used 54 vCPU-minutes."]}}